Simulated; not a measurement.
{"series": "Loss of a proton from Ce(III) with n × glycinate, at a net charge of +3 − n", "what_changes": "the number of ligands, n", "about": "These values are gathered from the members' own records, and the series may have further members that aren't given here. A pair of members is compared in the methods that have both. The methods disagree on it if two put it in opposite orders, each by more than any stated margin, and it's otherwise too close to tell if one is within that margin. Signs are counted likewise. A percentage is null where the mean size is within the margin. Agreement between methods doesn't show that they're right.", "quantities": [{"quantity": "pKa, with 12 outer waters", "methods_and_checks": ["Single points in def2-TZVPD and SMD water, with any CCSD(T) in a local approximation (DLPNO) and near its basis limit, on B3LYP-D4's structures and vibrations of the lowest forms that a learned potential proposed, at 25 °C. Any CCSD(T) has ωB97M-V's outer waters. All methods share their arrangements, which scatter by about 6 kJ/mol a solute, so small differences between members may be chance. Against 183 pKa values of complexes and oxoacids that were measured, or follow from measured constants, ωB97M-V's values with 12 outer waters were 1.6 powers of ten off on average (26% of their mean size), with a mean error of −0.3. The other methods' average misses were: PBE0-D3(BJ) 2.2, r²SCAN-D4 2.6, CCSD(T) 2.1 (on 81). Between like-charged cases that differ only in the ion or the ligand, the 1548 changes were off by 55% of their measured mean size, and 90% of the 1221 of a power of ten or more had the right sign. Within one oxidation state, the 563 changes were off by 80% of their measured mean size, and 85% of the 362 of a power of ten or more had the right sign. The check of ωB97M-V, whose marks were 2 powers of ten, 50% and 85%, was missed. "], "members": [{"member": "n = 1", "note": "[Ce(C₂H₄NO₂)(H₂O)₇]²⁺ ⇌ [Ce(C₂H₄NO₂)(OH)(H₂O)₅]⁺ + H₂O + H⁺.", "ωB97M-V": 10.7, "PBE0-D3(BJ)": 6.2, "r²SCAN-D4": 8.1}, {"member": "n = 2", "note": "[Ce(C₂H₄NO₂)₂(H₂O)₅]⁺ ⇌ [Ce(C₂H₄NO₂)₂(OH)(H₂O)₃] + H₂O + H⁺.", "ωB97M-V": 14.3, "PBE0-D3(BJ)": 11.5, "r²SCAN-D4": 11.9}], "agreement": {"margin": 0.5, "all methods": {"on_each_member's_sign": {"agree": 2, "disagree": 0}, "on_each_pair's_order": {"agree": 1, "disagree": 0}}, "PBE0-D3(BJ) against ωB97M-V": {"on_each_member's_sign": {"agree": 2, "disagree": 0}, "on_each_pair's_order": {"agree": 1, "disagree": 0}, "mean_difference": -3.65, "mean_absolute_difference_as_percent_of_the_mean_size": 29.2, "mean_absolute_difference_in_changes_between_members_as_percent_of_their_mean_size": 47.2}, "r²SCAN-D4 against ωB97M-V": {"on_each_member's_sign": {"agree": 2, "disagree": 0}, "on_each_pair's_order": {"agree": 1, "disagree": 0}, "mean_difference": -2.5, "mean_absolute_difference_as_percent_of_the_mean_size": 20.0, "mean_absolute_difference_in_changes_between_members_as_percent_of_their_mean_size": 5.6}}}, {"quantity": "pKa, with no outer waters", "methods_and_checks": ["Single points in def2-TZVPD and SMD water, with any CCSD(T) in a local approximation (DLPNO) and near its basis limit, on B3LYP-D4's structures and vibrations of the lowest forms that a learned potential proposed, at 25 °C. Each species' form was chosen by ωB97M-V, allowing for outer waters, and so needn't be its lowest without them, or in another method. Against 184 pKa values of complexes and oxoacids that were measured, or follow from measured constants, ωB97M-V's values with no outer waters were 3.7 powers of ten off on average (61% of their mean size), with a mean error of −1.6. The other methods' average misses were: PBE0-D3(BJ) 3.7, r²SCAN-D4 3.6, LC-ωPBE-D3(BJ) 3.8, CCSD(T) 4.3 (on 98). Between like-charged cases that differ only in the ion or the ligand, the 1583 changes were off by 91% of their measured mean size, and 87% of the 1256 of a power of ten or more had the right sign. Within one oxidation state, the 564 changes were off by 118% of their measured mean size, and 85% of the 363 of a power of ten or more had the right sign. The check of ωB97M-V, whose marks were 2 powers of ten, 50% and 85%, was missed. "], "members": [{"member": "n = 1", "note": "[Ce(C₂H₄NO₂)(H₂O)₇]²⁺ ⇌ [Ce(C₂H₄NO₂)(OH)(H₂O)₅]⁺ + H₂O + H⁺.", "ωB97M-V": 7.2, "PBE0-D3(BJ)": 7.9, "r²SCAN-D4": 8.3, "LC-ωPBE-D3(BJ)": 8.1}, {"member": "n = 2", "note": "[Ce(C₂H₄NO₂)₂(H₂O)₅]⁺ ⇌ [Ce(C₂H₄NO₂)₂(OH)(H₂O)₃] + H₂O + H⁺.", "ωB97M-V": 10.7, "PBE0-D3(BJ)": 12.0, "r²SCAN-D4": 10.8, "LC-ωPBE-D3(BJ)": 12.6}], "agreement": {"margin": 0.5, "all methods": {"on_each_member's_sign": {"agree": 2, "disagree": 0}, "on_each_pair's_order": {"agree": 1, "disagree": 0}}, "PBE0-D3(BJ) against ωB97M-V": {"on_each_member's_sign": {"agree": 2, "disagree": 0}, "on_each_pair's_order": {"agree": 1, "disagree": 0}, "mean_difference": 1.0, "mean_absolute_difference_as_percent_of_the_mean_size": 11.2, "mean_absolute_difference_in_changes_between_members_as_percent_of_their_mean_size": 17.1}, "r²SCAN-D4 against ωB97M-V": {"on_each_member's_sign": {"agree": 2, "disagree": 0}, "on_each_pair's_order": {"agree": 1, "disagree": 0}, "mean_difference": 0.6, "mean_absolute_difference_as_percent_of_the_mean_size": 6.7, "mean_absolute_difference_in_changes_between_members_as_percent_of_their_mean_size": 28.6}, "LC-ωPBE-D3(BJ) against ωB97M-V": {"on_each_member's_sign": {"agree": 2, "disagree": 0}, "on_each_pair's_order": {"agree": 1, "disagree": 0}, "mean_difference": 1.4, "mean_absolute_difference_as_percent_of_the_mean_size": 15.6, "mean_absolute_difference_in_changes_between_members_as_percent_of_their_mean_size": 28.6}}}]}